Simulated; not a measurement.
{"formula": "Sc3Ru2Sn", "space_group": "P4/mmm", "property": "Mössbauer parameters", "of": {"nucleus": "119Sn"}, "method": {"name": "r²SCAN", "program": "dft", "known_error": "In our tests its isomer shifts missed 27 measured ones by 0.12 mm/s on average, and its splittings were typically a quarter off, and too large for tin(II)."}, "notes": ["The parameters are for atoms at rest. Velocities are for the γ ray of 23.87 keV. The splitting has the sign of eQVzz, for the excited level's tabulated quadrupole moment Q of −132 mb (Stone, IAEA, INDC(NDS)-0833, 2021).", "The isomer shift is against CaSnO₃ or SnO₂, from the density at the nucleus by a straight line that is fitted to the measured shifts of 27 sites. How well it ranks similar crystals hasn't been tested.", "Spin–orbit coupling is left out, which can move the gradients at and beside Sn. In our tests it moved some heavy elements' by next to nothing, and Bi's in Bi₂Se₃ by over half."], "structure": {"cell": {"a": 3.325, "c": 9.876}, "sites": [["Sc", "1a", 0, 0, 0], ["Sc", "2g", 0, 0, 0.304], ["Ru", "2h", 0.5, 0.5, 0.1624], ["Sn", "1d", 0.5, 0.5, 0.5]], "relaxed_in": "r²SCAN", "starting_structure": "a calculated one from the Open Quantum Materials Database"}, "values": {"sites": {"Sn": {"isomer_shift_mm_per_s": 1.89, "quadrupole_splitting_mm_per_s": 0.55, "Vzz_1e21_V_per_m2": -6.59, "asymmetry": 0, "Vzz_axis": "along c (towards a neighbouring Ru)"}}}, "ground_state": {"method": "r²SCAN", "program": "dft", "energy_above_hull_meV_per_atom": 2, "magnetic_order": "none"}, "notes_on_the_results": {"notes": ["By Löwdin's projections, Sn's valence shell holds 1.42 s and 3.12 p electrons, of which the p orbital along the axis of Vzz holds 1.13 electrons, and the two across it 1.00 each on average. These counts move charge from anions to cations, so they compare only between sites with like neighbours, and to about 0.03 electron. In our tests an imbalance of under 0.2 electron followed the gradient poorly. In a few test crystals an s electron was worth about +3.6 mm/s of shift, and a p electron −0.4."]}, "run_times": {"this_property": ["r²SCAN single point with electric field gradients (6 atoms, 3,610 k-points): 9 s on 16 vCPUs (AMD EPYC).", "r²SCAN single point with electric field gradients (6 atoms, 1,800 k-points): 18 s on 4 vCPUs (AMD EPYC).", "r²SCAN single point (6 atoms, 864 k-points): 20 s on 4 vCPUs (Intel Xeon).", "Together these used 4.9 vCPU-minutes."]}}